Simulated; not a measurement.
{"formula": "MgFeAl6Si2O12(BO3)2", "space_group": "Pmc2_1", "property": "electric field gradients and quadrupole couplings", "method": {"name": "r²SCAN+U (U = 2.5 eV on Fe)", "program": "dft", "known_error": "In our tests on 74 crystals, none a known magnet or with a U, 83 quadrupole couplings lay typically 10% from the measured ones, but small ones can be far off, and in four salts with nearly degenerate d orbitals Fe's Mössbauer splittings were mostly 1.6 to 3 times too large."}, "notes": ["The gradients are for atoms at rest. Vzz is the tensor's principal value of largest size. A coupling is the size of eQVzz/h, for the isotope's tabulated quadrupole moment Q (Stone, IAEA, INDC(NDS)-0833, 2021). A site's number counts its element's sites in the structure's order.", "The gradients are those of the magnetic state, whose order, uneven filling of the orbitals or slight distortion can give a site a gradient or an asymmetry that the structure's symmetry forbids. Where it makes a site's atoms differ, the largest is given. An NQR line leaves out the hyperfine field of that order, which would split it.", "The remaining notes are on the crystal's structure and ground state.", "In our tests on oxides, the gap in r²SCAN with a U missed measured ones by 0.5 eV on average, and was about as often too wide as too narrow.", "r²SCAN+U can choose the wrong magnetic order, or give one to a crystal that really has none."], "caution": "Some of these results are doubtful; see the notes after them.", "structure": {"cell": {"a": 5.756, "b": 10.359, "c": 11.04}, "sites": [["Mg", "2a", 0, 0.1565, -0.0002], ["Fe", "2b", 0.5, 0.3495, 0.4372], ["Al", "2a", 0, 0.0243, 0.7718], ["Al", "2b", 0.5, 0.4771, 0.6683], ["Al", "4c", 0.2497, 0.248, 0.2184], ["Al", "4c", 0.2495, 0.251, 0.72], ["Si", "2a", 0, 0.1828, 0.4562], ["Si", "2b", 0.5, 0.3132, 0.9832], ["B", "2a", 0, 0.5005, 0.7209], ["B", "2b", 0.5, 0.0025, 0.7185], ["O", "2a", 0, 0.0244, 0.4311], ["O", "2a", 0, 0.1298, 0.1964], ["O", "2a", 0, 0.2039, 0.8192], ["O", "2a", 0, 0.2254, 0.5986], ["O", "2a", 0, 0.3697, 0.2158], ["O", "2b", 0.5, 0.1272, 0.2213], ["O", "2b", 0.5, 0.2756, 0.8402], ["O", "2b", 0.5, 0.2981, 0.6226], ["O", "2b", 0.5, 0.3661, 0.2376], ["O", "2b", 0.5, 0.4714, 0.0099], ["O", "4c", 0.2048, 0.4321, 0.7222], ["O", "4c", 0.2278, 0.2393, 0.3883], ["O", "4c", 0.2717, 0.255, 0.0482], ["O", "4c", 0.2949, 0.0705, 0.7183]], "relaxed_in": "r²SCAN+U (U = 2.5 eV on Fe)", "starting_structure": "a calculated one from the Materials Project"}, "values": {"sites": {"Mg": {"Vzz_1e21_V_per_m2": 0.89, "asymmetry": 0.57, "isotope": "25Mg", "quadrupole_coupling_size_MHz": 4.28, "highest_NQR_line_MHz": 1.21}, "Fe": {"Vzz_1e21_V_per_m2": 18.2, "asymmetry": 0.0}, "Al1": {"Vzz_1e21_V_per_m2": -2.23, "asymmetry": 0.53, "Vzz_axis": "towards a neighbouring O", "isotope": "27Al", "quadrupole_coupling_size_MHz": 7.91, "highest_NQR_line_MHz": 2.26}, "Al2": {"Vzz_1e21_V_per_m2": -2.35, "asymmetry": 0.56, "Vzz_axis": "towards a neighbouring O", "isotope": "27Al", "quadrupole_coupling_size_MHz": 8.32, "highest_NQR_line_MHz": 2.37}, "Al3": {"Vzz_1e21_V_per_m2": 0.94, "asymmetry": 0.39, "Vzz_axis": "at 87° to its shortest bond (to O)", "isotope": "27Al", "quadrupole_coupling_size_MHz": 3.34, "highest_NQR_line_MHz": 0.976}, "Al4": {"Vzz_1e21_V_per_m2": -2.36, "asymmetry": 0.94, "Vzz_axis": "towards a neighbouring O", "isotope": "27Al", "quadrupole_coupling_size_MHz": 8.38, "highest_NQR_line_MHz": 2.24}, "Si1": {"Vzz_1e21_V_per_m2": 0.87, "asymmetry": 0.26}, "Si2": {"Vzz_1e21_V_per_m2": 1.26, "asymmetry": 0.47}, "B1": {"Vzz_1e21_V_per_m2": 2.5, "asymmetry": 0.18, "isotope": "11B", "quadrupole_coupling_size_MHz": 2.46, "highest_NQR_line_MHz": 1.23}, "B2": {"Vzz_1e21_V_per_m2": 2.5, "asymmetry": 0.18, "isotope": "11B", "quadrupole_coupling_size_MHz": 2.46, "highest_NQR_line_MHz": 1.23}, "O1": {"Vzz_1e21_V_per_m2": 5.62, "asymmetry": 0.83, "isotope": "17O", "quadrupole_coupling_size_MHz": 3.48, "highest_NQR_line_MHz": 0.945}, "O2": {"Vzz_1e21_V_per_m2": -2.02, "asymmetry": 0.67, "isotope": "17O", "quadrupole_coupling_size_MHz": 1.25, "highest_NQR_line_MHz": 0.35}, "O3": {"Vzz_1e21_V_per_m2": -2.1, "asymmetry": 0.37, "isotope": "17O", "quadrupole_coupling_size_MHz": 1.3, "highest_NQR_line_MHz": 0.38}, "O4": {"Vzz_1e21_V_per_m2": 6.02, "asymmetry": 0.97, "isotope": "17O", "quadrupole_coupling_size_MHz": 3.73, "highest_NQR_line_MHz": 0.991}, "O5": {"Vzz_1e21_V_per_m2": 6.5, "asymmetry": 0.26, "isotope": "17O", "quadrupole_coupling_size_MHz": 4.02, "highest_NQR_line_MHz": 1.19}, "O6": {"Vzz_1e21_V_per_m2": 6.44, "asymmetry": 0.27, "isotope": "17O", "quadrupole_coupling_size_MHz": 3.99, "highest_NQR_line_MHz": 1.18}, "O7": {"Vzz_1e21_V_per_m2": -5.78, "asymmetry": 0.96, "isotope": "17O", "quadrupole_coupling_size_MHz": 3.58, "highest_NQR_line_MHz": 0.952}, "O8": {"Vzz_1e21_V_per_m2": 1.8, "asymmetry": 0.96, "isotope": "17O", "quadrupole_coupling_size_MHz": 1.12, "highest_NQR_line_MHz": 0.297}, "O9": {"Vzz_1e21_V_per_m2": 1.53, "asymmetry": 0.93, "isotope": "17O", "quadrupole_coupling_size_MHz": 0.946, "highest_NQR_line_MHz": 0.253}, "O10": {"Vzz_1e21_V_per_m2": 5.79, "asymmetry": 0.94, "isotope": "17O", "quadrupole_coupling_size_MHz": 3.59, "highest_NQR_line_MHz": 0.959}, "O11": {"Vzz_1e21_V_per_m2": 6.38, "asymmetry": 0.47, "isotope": "17O", "quadrupole_coupling_size_MHz": 3.95, "highest_NQR_line_MHz": 1.14}, "O12": {"Vzz_1e21_V_per_m2": -5.66, "asymmetry": 0.93, "isotope": "17O", "quadrupole_coupling_size_MHz": 3.51, "highest_NQR_line_MHz": 0.937}, "O13": {"Vzz_1e21_V_per_m2": 5.4, "asymmetry": 0.84, "isotope": "17O", "quadrupole_coupling_size_MHz": 3.34, "highest_NQR_line_MHz": 0.908}, "O14": {"Vzz_1e21_V_per_m2": 6.43, "asymmetry": 0.51, "isotope": "17O", "quadrupole_coupling_size_MHz": 3.98, "highest_NQR_line_MHz": 1.14}}}, "ground_state": {"method": "r²SCAN+U", "program": "dft", "energy_above_hull_meV_per_atom": 0, "magnetic_order": "antiferromagnetic"}, "notes_on_the_results": {"notes": ["By Löwdin's projections, Al1's p orbital along the axis of Vzz holds 0.43 electrons, and the two across it 0.37 each on average; Al2's p orbital along the axis of Vzz holds 0.43 electrons, and the two across it 0.37 each on average; Al4's p orbital along the axis of Vzz holds 0.43 electrons, and the two across it 0.39 each on average. These counts move charge from anions to cations, so they compare only between sites with like neighbours, and to about 0.03 electron. In our tests an imbalance of under 0.2 electron followed the gradient poorly.", "Where the asymmetry is near 1, Vzz's sign and axis say little.", "The remaining notes are on the crystal's structure and ground state.", "The electrons with a U may settle in several states, and this is the lowest that a search found in this cell."]}, "run_times": {"this_property": ["r²SCAN+U single point with electric field gradients (120 atoms, 36 k-points, spin-polarised): 6.2 min on 16 vCPUs (AMD EPYC).", "r²SCAN+U single point (120 atoms, 36 k-points, spin-polarised): 6.6 min on 16 vCPUs (AMD EPYC).", "Together these used 3.4 vCPU-hours."]}}